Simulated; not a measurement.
{"formula": "AgMgGaSe3", "space_group": "Cm", "property": "point defect", "of": {"defect": "Ga vacancy"}, "method": {"name": "r²SCAN+rVV10 supercell at one k-point, searched from several starting structures in PBEsol, corrected for its size, and set against HSE06's band edges", "program": "VASP 6.6.1, with our DFT code for the band edges and the permittivity, and pydefect 0.10.1 for the correction", "known_error": "This sort of defect wasn't checked systematically, but donors' levels deeper than 0.1 eV were 0.4 eV from measured ones on average, and anion vacancies' 0.6 eV, and localised holes were up to 0.8 eV too deep; formation energies were 0.5 eV off for Schottky and Frenkel pairs, nearly all in halides, and a like calculation of neutral oxygen vacancies was 0.8 eV off."}, "notes": ["Charges from +1 to −3 were calculated, in a supercell of 48 atoms whose images lie 10.1 Å apart. There, at one mean-value k-point, away from Γ, VASP relaxed 33 defect structures with PBEsol, and then, with r²SCAN+rVV10, the best at each charge that the defect held. A relaxation stops, often at its first step in the second functional, once it is predicted to gain under 4 meV more in the first or 8 meV in the second, and that gain is counted. One that runs out of steps may have up to 50 meV left. The size correction (after Kumagai and Oba) uses a static permittivity of 8.3 to 9.9 by axis.", "The remaining notes are on the crystal's structure and ground state.", "r²SCAN+rVV10 puts Cu's and Ag's filled d levels too high, so such a compound's gap is typically 0.6 to 1.1 eV too narrow, and can close."], "caution": "Some of these results are doubtful; see the notes after them.", "structure": {"cell": {"a": 13.7, "b": 4.051, "c": 6.013, "beta": 115.65}, "sites": [["Ag", "2a", 0, 0, 0], ["Mg", "2a", 0.3271, 0, 0.3167], ["Ga", "2a", 0.6588, 0, 0.6695], ["Se", "2a", 0.1665, 0, 0.4377], ["Se", "2a", 0.4977, 0, 0.7179], ["Se", "2a", 0.8182, 0, 0.0538]], "relaxed_in": "r²SCAN+rVV10", "starting_structure": "a calculated one, made by putting other elements into a structure from the Materials Project or the Crystallography Open Database and relaxing it with the learned potential PET-OMat"}, "values": {"host_band_gap_eV": 1.3, "stable_charges": [1, -1, -2], "further_charges_may_be_stable": true, "transition_levels": [{"charges": "+1/-1", "above_valence_band_eV": 0.24, "below_conduction_band_eV": 1.06}, {"charges": "-1/-2", "above_valence_band_eV": null, "below_conduction_band_eV": null}], "formation_energy_with_fermi_level_at_valence_band_top_eV": {"+1": 2.08, "-1": 2.56, "-2": 3.08, "-3": 4.57}, "formation_energy_with_fermi_level_in_mid_gap_eV": 1.79, "growth_for_these_energies": {"favours_the_defect": "most", "chemical_potentials_from_elements_at_0_K_eV": {"Ga": -1.77}, "in_equilibrium_with": ["the phases into which the crystal would decompose, in its place", "solid MgSe from the Materials Project", "solid AgGaSe₂ from the Materials Project", "solid MgSe₂ from the Materials Project", "solid Ag₉GaSe₆ from the Materials Project"]}, "opposite_growth": {"chemical_potentials_from_elements_at_0_K_eV": {"Ga": -0.88}, "in_equilibrium_with": ["the phases into which the crystal would decompose, in its place", "elemental Ag", "solid MgSe from the Materials Project", "solid AgGaSe₂ from the Materials Project", "solid MgGa₂Se₄ (structure by analogy)"], "adds_to_formation_energy_eV": 0.9}, "unpaired_electrons": {"+1": 0, "-1": 0, "-2": 1}}, "ground_state": {"method": "r²SCAN+rVV10", "program": "our DFT code", "energy_above_hull_meV_per_atom": 37, "magnetic_order": "none"}, "notes_on_the_results": {"notes": ["Aligned by the mean electrostatic potential, HSE06's valence-band top lies 0.36 eV below r²SCAN+rVV10's, and its conduction-band bottom 0.22 eV above r²SCAN+rVV10's, whose gap is 0.71 eV with the supercell's settings. Unless it is said below, a deep level stays put while those edges move, so its depth changes by that edge's shift.", "The level (+1/−1) takes more than one electron at once, but there the charge 0 lies 0.09 eV higher by a hydrogen-like estimate, so near that a negative U isn't shown. The level (−1/−2) isn't settled, since if the localised hole comes out too deep, it comes out too near the valence band. The crossing (−1/−3) doesn't depend on that, and lies 1.00 eV above the valence-band top.", "At a charge of −3, its 4 nearest Se (at first 2.35 to 2.49 Å away) move by up to 0.2 Å inwards. At a charge of −1, one Se atom nearby moves 1.0 Å towards the site, and then has 1 Se at 2.44 Å and 2 Mg at 2.60 Å, while one other Se atom moves 0.7 Å. At a charge of +1, one Se atom nearby moves 2.2 Å, into the empty site, and then has 2 Se at 2.42 Å. At a charge of −2 the defect has the localised hole. 35% of its orbital is on one Se, with 31% in all on two Ag and 17% in all on two more Se nearby. The first Se's bond to Mg, of 2.42 Å, lengthens by 0.07 Å, and its 2 bonds to Ag, of 2.54 Å, hardly change.", "These energies put the crystal 37 meV per atom above its competing phases of other formulas, so it is taken as level with them, which narrows the chemical potentials' range or fixes them.", "At a charge of +1 and −1 at least one starting structure didn't settle, or rearranged the whole cell, and is left out. At a charge of −1 or above, the vacancy's holes can bond the anions around it in many ways. So further starting structures brought those anions together, or moved one towards the empty site. The most promising new structures, if any, were also relaxed in r²SCAN+rVV10, and count where it finds them clearly lower. A still lower one isn't ruled out.", "With the Fermi level at the conduction-band bottom, Mg on Ga's site and a distant vacancy of Mg together cost 1.6 eV less, so there this vacancy may turn into such a pair.", "These numbers aren't settled, and are only for information. Counted from the valence-band top, the runs put the level (−1/−2) at 0.53 eV.", "The size correction reaches 2.3 eV, so the energy at a charge of −3 is less sure. Only the nearest neighbours are listed, so longer bonds may be left out."]}, "run_times": {"this_property": ["Our DFT code, r²SCAN single point, 2 runs (6 atoms): 11 s (64 k-points) and 38 s (243 k-points) on 4 vCPUs (Intel Xeon).", "Our DFT code, r²SCAN single point with band energies, 3 runs (6 atoms): from 9 s (135 k-points, bands at 4 k-points) to 66 s (144 k-points, bands at 283 k-points) on 4 vCPUs, summing to 85 s.", "Our DFT code, HSE06 single point with band energies (6 atoms, 135 k-points, bands at 2 k-points): 62 s on 16 vCPUs (AMD EPYC).", "Our DFT code, r²SCAN DFPT Γ-point phonons, permittivity and Born charges with their ground state (6 atoms, 144 k-points, further k-points of its own for the field's response): 1.7 min on 4 vCPUs (AMD EPYC 9R45).", "pydefect, finite-size charge corrections, 43 runs: 2 to 5 s each on 4 vCPUs (AMD EPYC), summing to 1.8 min.", "Its runs, timed or not, include those on the perfect crystal, and any on an element, but not those behind its hull of competing phases."]}}